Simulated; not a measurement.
{"formula": "Rb3Mn2Br8", "space_group": "R-3m", "property": "orbital make-up of the electronic states", "method": {"name": "r²SCAN+U+rVV10 (U = 1.7 eV on Mn), with Löwdin's projections of the states", "program": "our DFT code", "known_error": "In our tests on eleven compounds of Cr to Ni, VASP's U, which acts on other orbitals than our DFT code's, gave the d states 1 to 9 points more of the valence edge, in one made the lowest empty state another band's, and moved the d states' centre up by up to 0.4 eV and the anion's p down by up to 0.6 in the five where those were compared, while another choice of orbitals often changes a share by 10 to 60% of itself."}, "notes": ["Our DFT code projects the states on free atoms' orbitals, made orthogonal by Löwdin's method, and our own script averages over energy, so counts and shares are approximate.", "A shell's centre is the mean energy of the middle 80% of its filled states, over all its element's atoms, and its marks are the means around their 10% and 90% points. Its count includes its share of the bonds, so a formally empty shell has one too.", "Energies are from the Fermi level, and states are counted down to −12 eV, or −17 for Rb 4p and Br 4p. A shell may have gaps between its marks, so its centre is a mean and needn't be a level. Weight in a distant band can pull a mark far out, and the centre too.", "The U lowers the filled states of the shell that it acts on and raises the empty ones, so these figures depend on its size.", "Densities of states are of both spins, and are converged to about 5%, except beside narrow peaks and in dips. Those at the Fermi level are averaged over about 0.1 eV, so beside a steep edge they take in its tail.", "The empty d shell of Rb isn't projected on, though those of Ca, Sr and Ba are. So the other atoms' figures take in part of that weight, and can read up to about a fifth higher than they would beside one of those three.", "The rest of the states lies in shells that aren't named, such as most elements' outer s, or in no orbital, as between the atoms. Most metals' empty p shells aren't projected on, so their neighbours' counts and shares take in part of that weight.", "These states are calculated without spin–orbit coupling, which would split Br 4p and Rb 4p.", "The remaining notes are on the crystal's structure and ground state.", "r²SCAN+U+rVV10 can choose the wrong magnetic order, or give one to a crystal that really has none."], "caution": "The crystal's structure or ground state is in some doubt; see the notes after the results.", "values": {"filled_shells": {"Rb 4p": {"electrons_per_atom": 6.0, "centre_eV": -9.76, "lower_mark_eV": -9.8, "upper_mark_eV": -9.7}, "Mn 3d": {"electrons_per_atom": 5.2, "centre_eV": -3.21, "lower_mark_eV": -4.0, "upper_mark_eV": -0.8}, "Br 4p": {"electrons_per_atom": 5.6, "centre_eV": -1.71, "lower_mark_eV": -3.4, "upper_mark_eV": -0.7}}, "states_at_the_fermi_level_per_eV_per_atom": 0.58, "mean_states_per_eV_per_atom_in_ranges_from_the_fermi_level": {"−1.5 to 0 eV": 1.12, "−0.3 to 0 eV": 0.36, "0 to 0.3 eV": 0.26, "0 to 1.5 eV": 0.053}, "shares_at_the_fermi_level_percent": {"Br 4p": 80, "Mn 3d": 18, "the rest": 1}, "states_at_the_fermi_level_per_eV_per_atom_of_its_element": {"Mn 3d": 0.69, "Br 4p": 0.76}}, "structure": {"cell": {"a": 7.372, "c": 28.85}, "sites": [["Rb", "3a", 0, 0, 0], ["Rb", "6c", 0, 0, 0.2047], ["Mn", "6c", 0, 0, 0.4033], ["Br", "6c", 0, 0, 0.3186], ["Br", "18h", 0.1579, 0.8421, 0.1041]], "relaxed_in": "r²SCAN+U+rVV10 (U = 1.7 eV on Mn)", "starting_structure": "a calculated one from the Alexandria database"}, "ground_state": {"method": "r²SCAN+U+rVV10", "program": "our DFT code", "energy_above_hull_meV_per_atom": 82, "magnetic_order": "ferromagnetic", "kind_of_order_is_decided_in_this_method": false}, "notes_on_the_results": {"notes": ["Within 1.5 eV of the Fermi level the density of states, per eV and atom and averaged over about 0.1 eV, is highest (1.98) at −0.85 eV. It stays above half of that from −2.53 to −0.63 eV, which reaches beyond those 1.5 eV. Within 1.5 eV of the Fermi level it is lowest (0.000) at the upper end of that range.", "The remaining notes are on the crystal's structure and ground state.", "The magnetic order is undecided, since the lowest states are too close to rank with confidence.", "The electrons with a U may settle in several states, and this is the lowest that a search found in this cell.", "The crystal comes out as a metal with its U, which suits insulators: a U favours moments, and an order of charges or orbitals that would open a gap can be missed."]}, "run_times": {"this_property": ["Our DFT code, r²SCAN+U+rVV10 single point with density of states (13 atoms, 6×6×6 k-mesh, 11×11×11 k-mesh for the density of states, spin-polarised): 60 s on 16 vCPUs (AMD EPYC)."]}}